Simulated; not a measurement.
{"formula": "Ba2Sr2Sb2S", "space_group": "I4/mmm", "property": "electric field gradients and quadrupole couplings", "method": {"name": "r²SCAN+rVV10", "program": "dft", "known_error": "In our tests on 74 crystals, 83 quadrupole couplings of various elements lay typically 10% from the measured ones, and within 25% four times in five, though small ones can be far off."}, "notes": ["The gradients are for atoms at rest. Vzz is the tensor's principal value of largest size. A coupling is the size of eQVzz/h, for the isotope's tabulated quadrupole moment Q (Stone, IAEA, INDC(NDS)-0833, 2021).", "Spin–orbit coupling is left out, which can move the gradients at and beside Sb. In our tests it moved some heavy elements' by next to nothing, and Bi's in Bi₂Se₃ by over half.", "The remaining notes are on the crystal's structure and ground state.", "Without spin–orbit coupling, a narrow gap in r²SCAN+rVV10 of a compound of Sb, Te, Hg or Tl can be too wide as well as too narrow.", "With spin–orbit coupling a gap in r²SCAN+rVV10 is usually too narrow, so it needn't be nearer the real one than the gap without."], "values": {"sites": {"Ba": {"Vzz_1e21_V_per_m2": -10.5, "asymmetry": 0.0, "isotope": "137Ba", "quadrupole_coupling_size_MHz": 59.7, "highest_NQR_line_MHz": 29.8}, "Sr": {"Vzz_1e21_V_per_m2": -11.6, "asymmetry": 0.16, "isotope": "87Sr", "quadrupole_coupling_size_MHz": 85.5, "highest_NQR_line_MHz": 14.2}, "Sb": {"Vzz_1e21_V_per_m2": -9.53, "asymmetry": 0.0, "Vzz_axis": "along c (towards a neighbouring Ba)", "isotope": "121Sb", "quadrupole_coupling_size_MHz": 125, "highest_NQR_line_MHz": 37.5}, "S": {"Vzz_1e21_V_per_m2": 3.32, "asymmetry": 0.0, "isotope": "33S", "quadrupole_coupling_size_MHz": 5.58, "highest_NQR_line_MHz": 2.79}}}, "structure": {"cell": {"a": 5.478, "c": 18.052}, "sites": [["Ba", "4e", 0, 0, 0.1763], ["Sr", "4c", 0, 0.5, 0], ["Sb", "4e", 0, 0, 0.3702], ["S", "2a", 0, 0, 0]], "relaxed_in": "r²SCAN+rVV10", "starting_structure": "a calculated one from the Alexandria database"}, "ground_state": {"method": "r²SCAN+rVV10", "program": "dft", "energy_above_hull_meV_per_atom": 45, "magnetic_order": "none"}, "notes_on_the_results": {"notes": ["By Löwdin's projections, Sb's p orbital along the axis of Vzz holds 1.40 electrons, and the two across it 1.34 each on average. These counts move charge from anions to cations, so they compare only between sites with like neighbours, and to about 0.03 electron. In our tests an imbalance of under 0.2 electron followed the gradient poorly."]}, "run_times": {"this_property": ["r²SCAN+rVV10 single point with electric field gradients (7 atoms, 147 k-points): 16 s on 4 vCPUs (AMD EPYC).", "r²SCAN+rVV10 single point (7 atoms, 147 k-points): 19 s on 4 vCPUs (AMD EPYC).", "Together these used 2.3 vCPU-minutes."]}}